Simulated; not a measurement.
{"formula": "Sr2Co12P7", "space_group": "P-6", "property": "orbital make-up of the electronic states", "method": {"name": "r²SCAN, with Löwdin's projections of the states", "program": "our DFT code", "known_error": "In our tests on 61 crystals, our DFT code and VASP agreed within 0.05 eV on a centre and 1 point on a share nine times in ten, but another choice of orbitals often changes a share by 10 to 60% of itself, and typically moves a centre by 0.1 eV, or by 0.3 for an early metal's d and 0.7 for a metal's p."}, "notes": ["Our DFT code projects the states on free atoms' orbitals, made orthogonal by Löwdin's method, and our own script averages over energy, so counts and shares are approximate.", "A shell's centre is the mean energy of the middle 80% of its filled states, over all its element's atoms, and its marks are the means around their 10% and 90% points. Its count includes its share of the bonds, so a formally empty shell has one too.", "Energies are from the Fermi level, and states are counted down to −12 eV, or −17 for P 3p. A shell may have gaps between its marks, so its centre is a mean and needn't be a level. Weight in a distant band can pull a mark far out, and the centre too.", "Densities of states are of both spins, and are converged to about 5%, except beside narrow peaks and in dips. Those at the Fermi level are averaged over about 0.1 eV, so beside a steep edge they take in its tail.", "The rest of the states lies in shells that aren't named, such as most elements' outer s, or in no orbital, as between the atoms. Most metals' empty p shells aren't projected on, so their neighbours' counts and shares take in part of that weight.", "The empty d shell of Sr is projected on for the shares, and not for the counts.", "The d shell of Sr is wide enough to take in part of the neighbours' states, so its weight at the Fermi level can be too high.", "The remaining notes are on the crystal's structure and ground state.", "r²SCAN puts the magnetic metals Cr, Fe and Co too low in energy beside many of their compounds, so one that has been made can seem unstable, most of all where that element is among its competing phases.", "r²SCAN can give a metal moments that are too large, or that the real one lacks, and can choose the wrong order."], "structure": {"cell": {"a": 9.048, "c": 3.652}, "sites": [["Sr", "1a", 0, 0, 0], ["Sr", "1d", "1/3", "2/3", 0.5], ["Co", "3j", 0.0903, 0.3891, 0], ["Co", "3j", 0.3969, 0.2158, 0], ["Co", "3k", 0.0478, 0.7604, 0.5], ["Co", "3k", 0.5522, 0.1301, 0.5], ["P", "1e", "2/3", "1/3", 0], ["P", "3j", 0.0739, 0.6364, 0], ["P", "3k", 0.2711, 0.0425, 0.5]], "relaxed_in": "r²SCAN", "starting_structure": "a guess, made by putting other elements into another crystal's structure, and relaxing or resizing it with learned potentials"}, "values": {"filled_shells": {"Co 3d": {"electrons_per_atom": 8.0, "centre_eV": -2.17, "lower_mark_eV": -4.7, "upper_mark_eV": -0.7}, "P 3p": {"electrons_per_atom": 3.9, "centre_eV": -5.09, "lower_mark_eV": -7.0, "upper_mark_eV": -2.3}}, "states_at_the_fermi_level_per_eV_per_atom": 0.25, "mean_states_per_eV_per_atom_in_ranges_from_the_fermi_level": {"−1.5 to 0 eV": 1.17, "−0.3 to 0 eV": 0.44, "0 to 0.3 eV": 0.29, "0 to 1.5 eV": 0.57}, "shares_at_the_fermi_level_percent": {"Co 3d": 73, "P 3p": 13, "Sr 4d": 5, "the rest": 8}, "states_at_the_fermi_level_per_eV_per_atom_of_its_element": {"Sr 4d": 0.14, "Co 3d": 0.32, "P 3p": 0.1}}, "ground_state": {"method": "r²SCAN", "program": "our DFT code", "energy_above_hull_meV_per_atom": 66, "magnetic_order": "ferromagnetic"}, "notes_on_the_results": {"notes": ["Within 1.5 eV of the Fermi level the density of states, per eV and atom and averaged over about 0.1 eV, is highest (1.92) at −1.20 eV. It stays above half of that from −2.98 to −0.58 eV, which reaches beyond those 1.5 eV. Within 1.5 eV of the Fermi level it is lowest (0.22) at +0.10 eV."]}, "run_times": {"this_property": ["Our DFT code, r²SCAN single point with density of states, 2 runs (21 atoms, 250 k-points, 1,458-point k-mesh for the density of states, spin-polarised): 3.0 to 5.5 min each on 16 vCPUs.", "Of these, the runs added for the analysis of the shells (methods run: r²SCAN) used 47 vCPU-minutes.", "Of these, the runs added for the analysis of the Fermi level (methods run: r²SCAN) used 89 vCPU-minutes.", "A calculation may also rest on runs that weren't added for it."]}}